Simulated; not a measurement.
{"series": "Ca on Ge's site in different crystals", "what_changes": "the host, in order of its band gap", "about": "These values are gathered from the members' own records, and the series may have further members that aren't given here. A pair of members is compared in the methods that have both. The methods disagree on it if two put it in opposite orders, each by more than any stated margin, and it's otherwise too close to tell if one is within that margin. Signs are counted likewise. A percentage is null where the mean size is within the margin. Agreement between methods doesn't show that they're right.", "quantities": [{"quantity": "the acceptor level, at which it turns negative, in eV above the valence-band top", "methods_and_checks": ["Each member is one guest atom in a supercell at one k-point, corrected for the cell's size, and usually by a larger cell in r²SCAN, which in narrow gaps has four. With VASP its structures were searched for in PBEsol and relaxed in r²SCAN, with rVV10 where that is named. The hybrids HSE06 and DD-RSH-CAM, in our DFT code, start mainly from those and from each other's, and r²SCAN's levels are set against HSE06's band edges, so the three aren't independent. Spin–orbit coupling is left out. Where an element has several sites, members may be on different ones. A value that isn't settled is left out, and the members' own records have further doubts. On 104 measured levels r²SCAN was 14% of the gap off on average, which passed our mark. It missed on 3d metals on a site and in Ge. On 105 measured levels HSE06 was 13% of the gap off on average, which passed our mark. It missed on 3d metals on a site, on interstitials and in Ge. On 98 measured levels DD-RSH-CAM was 16% of the gap off on average, which passed our mark. It missed on 3d metals on a site, on interstitials, in Ge, on single acceptors, on interstitial hydrogen and on 3d metals. The tests of the method as it's run here weren't blind: the calculation, and our rules for which values count, were refined after results on those cases had been seen, though nothing was fitted to them. In earlier blind tests against measurement, all three passed our mark on hydrogen and missed it on single donors, and r²SCAN passed it on 3d metals and missed it on single acceptors. A level in the gap is never negative, so the tally of signs says nothing here."], "members": [{"member": "Ge (Fd-3m)", "note": "It is (0/−2) in r²SCAN. A spread carrier makes it less sure in HSE06 and DD-RSH-CAM.", "r²SCAN": 0.23, "HSE06": 0.1, "DD-RSH-CAM": 0.07}, {"member": "GeSi (F-43m)", "r²SCAN": 0.4, "HSE06": 0.35, "DD-RSH-CAM": 0.35}, {"member": "GeSe (Pnma)", "note": "None was found in each method."}, {"member": "Ge4Se3S (P-1)", "note": "None was found in each method."}, {"member": "Ge4SeS3 (P-1)", "note": "None was found in each method."}, {"member": "GeSe2 (I-42d)", "note": "It is (0/−2) in each method.", "r²SCAN+rVV10": 1.14, "HSE06": 1.26, "DD-RSH-CAM": 1.46}, {"member": "GeO2 (P4_2/mnm)", "note": "It isn't settled in r²SCAN.", "HSE06": 0.52, "DD-RSH-CAM": 1.7}], "agreement": {"margin": 0.05, "all methods": {"on_each_member's_sign": {"agree": 4, "disagree": 0}, "on_each_pair's_order": {"agree": 5, "disagree": 1}}, "DD-RSH-CAM against HSE06": {"on_each_member's_sign": {"agree": 4, "disagree": 0}, "on_each_pair's_order": {"agree": 5, "disagree": 1}, "mean_difference": 0.337, "mean_absolute_difference_as_percent_of_the_mean_size": 63.2, "mean_absolute_difference_in_changes_between_members_as_percent_of_their_mean_size": 104.9}, "r²SCAN against HSE06": {"on_each_member's_sign": {"agree": 2, "disagree": 0}, "on_each_pair's_order": {"agree": 1, "disagree": 0}, "mean_difference": 0.09, "mean_absolute_difference_as_percent_of_the_mean_size": 40.0, "mean_absolute_difference_in_changes_between_members_as_percent_of_their_mean_size": 32.0}}}, {"quantity": "formation energy from the elements at 0 K, with the Fermi level in mid-gap, in eV", "methods_and_checks": ["The guest comes from its element at 0 K, and any atom that it replaces returns to its own, so no compound limits their chemical potentials. The Fermi level is in the middle of HSE06's gap, and each method has its own lowest charge there. The elements have r²SCAN's structures and magnetic orders in each method, but for weak moments and moves worth under 0.05 eV, and any change that r²SCAN found in a larger supercell is added in each. Unless it's noted otherwise, the r²SCAN and rev-vdW-DF2 values are VASP's, shifted by our DFT code's difference from it on single points in r²SCAN. The HSE06 value comes from the same code and supercells as its levels, with no dispersion forces. The rev-vdW-DF2 value comes from single points in VASP on r²SCAN's structures and spins, at each charge within 0.5 eV of the lowest in r²SCAN. HSE06's and rev-vdW-DF2's formation energies haven't been checked against measurements."], "members": [{"member": "Ge (Fd-3m)", "r²SCAN": 1.59, "HSE06": 1.89, "rev-vdW-DF2": 0.88}, {"member": "GeSi (F-43m)", "r²SCAN": 2.84, "HSE06": 3.08, "rev-vdW-DF2": 2.23}, {"member": "GeSe (Pnma)", "r²SCAN+rVV10": -3.58, "HSE06": -3.36, "rev-vdW-DF2": -3.05}, {"member": "Ge4Se3S (P-1)", "r²SCAN+rVV10": -3.64, "HSE06": -3.42, "rev-vdW-DF2": -3.09}, {"member": "Ge4SeS3 (P-1)", "r²SCAN+rVV10": -3.8, "HSE06": -3.59, "rev-vdW-DF2": -3.21}, {"member": "GeSe2 (I-42d)", "note": "The charge in mid-gap is −2 in r²SCAN+rVV10, 0 in HSE06, 0 in rev-vdW-DF2.", "r²SCAN+rVV10": -1.43, "HSE06": -1.13, "rev-vdW-DF2": -1.37}, {"member": "GeO2 (P4_2/mnm)", "note": "The shift of VASP's values is 0.48 eV downwards.", "r²SCAN": 1.72, "HSE06": 1.74, "rev-vdW-DF2": 1.96}], "agreement": {"margin": 0.1, "all methods": {"on_each_member's_sign": {"agree": 7, "disagree": 0}, "on_each_pair's_order": {"agree": 19, "disagree": 1, "too_close_to_tell": 1}}, "rev-vdW-DF2 against HSE06": {"on_each_member's_sign": {"agree": 7, "disagree": 0}, "on_each_pair's_order": {"agree": 19, "disagree": 1, "too_close_to_tell": 1}, "mean_difference": -0.123, "mean_absolute_difference_as_percent_of_the_mean_size": 18.3, "mean_absolute_difference_in_changes_between_members_as_percent_of_their_mean_size": 19.8}, "r²SCAN+rVV10 against HSE06": {"on_each_member's_sign": {"agree": 4, "disagree": 0}, "on_each_pair's_order": {"agree": 5, "disagree": 0, "too_close_to_tell": 1}, "mean_difference": -0.238, "mean_absolute_difference_as_percent_of_the_mean_size": 8.3, "mean_absolute_difference_in_changes_between_members_as_percent_of_their_mean_size": 3.6}, "r²SCAN against HSE06": {"on_each_member's_sign": {"agree": 3, "disagree": 0}, "on_each_pair's_order": {"agree": 2, "disagree": 1}, "mean_difference": -0.187, "mean_absolute_difference_as_percent_of_the_mean_size": 8.3, "mean_absolute_difference_in_changes_between_members_as_percent_of_their_mean_size": 20.9}}}]}